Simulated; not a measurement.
{"formula": "NiRu2Rh2", "space_group": "C2/c", "property": "Bader charges", "method": {"name": "r²SCAN, with Bader's analysis of the density", "program": "our DFT code", "known_error": "In our tests on over 100 crystals, our DFT code's and VASP's mean charges of an element differed by 0.01 e in the median, and by about 0.3 e at most, in perchlorates, where our DFT code's match a calculation with all the electrons."}, "notes": ["A Bader charge is not an oxidation state: in a salt it's usually smaller, and in an alloy it also counts how the atoms share the space.", "Our own script averages the atoms' charges, and gives any maximum of the density on a bond between two like atoms of a non-metal or metalloid to those atoms.", "Electrons between the atoms, as in an electride, count as an atom's unless the density has a maximum there.", "The remaining notes are on the crystal's structure and ground state.", "r²SCAN can give a metal moments that are too large, or that the real one lacks, and can choose the wrong order."], "values": {"mean_charges_e": {"Ni": 0.13, "Ru": 0.1, "Rh": -0.17}, "mean_basin_volumes_Å3": {"Ni": 10.3, "Ru": 13.6, "Rh": 13.9}}, "structure": {"cell": {"a": 8.976, "b": 4.606, "c": 6.776, "beta": 111.13}, "sites": [["Ni", "4e", 0, 0.1698, 0.25], ["Ru", "8f", 0.1005, 0.3335, 0.9475], ["Rh", "8f", 0.1952, 0.1634, 0.6448]], "relaxed_in": "r²SCAN", "starting_structure": "a calculated one from the Alexandria database"}, "ground_state": {"method": "r²SCAN", "program": "our DFT code", "energy_above_hull_meV_per_atom": 72, "magnetic_order": "ferromagnetic"}, "run_times": {"this_property": ["Our DFT code, r²SCAN single point with Bader charges (10 atoms, 720 k-points, spin-polarised): 98 s on 16 vCPUs (AMD EPYC)."]}}